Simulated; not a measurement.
{"formula": "Hf4Ni2SbAs", "space_group": "Pm", "property": "optical response and colour of a metal", "method": {"name": "r²SCAN", "program": "dft", "known_error": "In our tests on 21 metals, its reflectance near 633 nm missed the measured one by 4 percentage points in the median, but by 19 to 28 in copper, TiN and AuAl₂, and in an earlier test by 38 in VN."}, "notes": ["The spectrum is that of independent particles, without local fields or spin–orbit coupling. The free electrons' damping isn't calculated, but taken as 0.1 eV. The transitions between bands are smeared by 0.1 eV, and their lifetimes, which would smooth peaks and dips, are left out.", "A reflectance is a flat surface's at normal incidence, and the colour is that of its mirror reflection in daylight. They and ε are means over polarisations. The film is free-standing and has that mean ε, and the sunlight is AM1.5G. The sphere is far smaller than the wavelength, and a value for a range is a mean over photon energy.", "The lowest plasmon is taken as the first energy at which ε₁ rises through zero with an ε₂ under 2, or under 5 if that zero is sharp. The strongest peak of energy loss can lie far higher. Over 8 eV ε₁ often grazes zero, so the plasmon can be many eV wide, and another zero could have counted. Its energy hasn't been tested against measurement."], "values": {"unscreened_plasma_energy_of_free_electrons_eV": 2.91, "least_unscreened_plasma_energy_over_polarisations_eV": 1.88, "polarisation_of_plasmon_and_onset": "in the direction in which the crystal conducts best", "lowest_plasmon_eV": 18.08, "interband_onset_eV": null, "reflectance_percent": {"450 nm": 41, "550 nm": 41, "633 nm": 45, "650 nm": 45}, "permittivity_at_633_nm": {"ε1": 3.5, "ε2": 14}, "interband_ε2": {"0.5 eV": 54, "0.75 eV": 48, "1 eV": 31, "1.25 eV": 21, "1.5 eV": 16, "2 eV": 14, "3 eV": 13, "5 eV": 12}, "colour_CIELAB": {"L*": 71, "a*": 3, "b*": 1, "C*": 4}, "sunlight_absorbed_by_an_opaque_piece_percent": 49, "daylight_through_a_10_nm_film_percent": 34, "width_of_hyperbolic_range_eV": 0.0, "absorption_of_a_small_sphere_in_water_um2_per_um3": {"400 to 700 nm": 14, "700 to 1350 nm": 7.1}, "mean_interband_ε2_from_800_to_2500_nm": 33}, "structure": {"cell": {"a": 5.391, "b": 3.703, "c": 7.675, "beta": 109.02}, "sites": [["Hf", "1a", 0, 0, 0], ["Hf", "1a", 0.4737, 0, 0.4988], ["Hf", "1b", 0.0845, 0.5, 0.6694], ["Hf", "1b", 0.5192, 0.5, 0.1219], ["Ni", "1a", 0.4153, 0, 0.8658], ["Ni", "1b", 0.1553, 0.5, 0.2725], ["Sb", "1a", 0.9019, 0, 0.3613], ["As", "1b", 0.6442, 0.5, 0.7803]], "relaxed_in": "r²SCAN", "starting_structure": "a calculated one from the Open Quantum Materials Database"}, "ground_state": {"method": "r²SCAN", "program": "dft", "energy_above_hull_meV_per_atom": 31, "magnetic_order": "none"}, "notes_on_the_results": {"notes": ["The free electrons' plasma energy is 2.91 eV (4.0 along b, 2.4 nearly perpendicular to the bc plane and 1.9 at 5° from c). The plasmon is given for light polarised in the direction in which the crystal conducts best. That polarisation's ε₁ first rises through zero at 1.49 eV, but with an ε₂ of 14 that is too damped to count as a plasmon. The lowest zero that is sharp, or has little loss, is the plasmon at 18.08 eV.", "For light polarised in the direction in which the crystal conducts best, the ε₂ of the transitions between bands is already over 1 at 0.3 eV, the lowest energy that is looked at, so no onset is given. A clear window, in which it stays under 1 just above the plasmon, is looked for only where the plasmon lies under 5 eV.", "At 633 nm, depending on the polarisation, the reflectance runs from 42 to 46%, a contrast of 4 points.", "The absorption of a small sphere of it in water has no strong, clear peak between 0.5 and 5 eV, but rises to 38 μm² per μm³ by 5 eV. The sphere's plasmon needs ε₁ near −3.5 and a small ε₂.", "From 5.08 eV to 6.49 eV, ε₁ is negative for one polarisation and positive for another, and that is the widest of several such stretches. But to count as hyperbolic it has to be larger in size than ε₂ in both, and no such range is 0.05 eV wide. Within that stretch it comes nearest at 5.88 eV, where ε is −1.6 + 10i along b and 1.2 + 9.8i at 16° from a."]}, "run_times": {"this_property": ["r²SCAN single point with independent-particle optics (8 atoms, 420 k-points, 210-point k-mesh for the optics, 160 bands, k·p interpolation between the k-points): 2.7 min on 4 vCPUs (AMD EPYC)."]}}